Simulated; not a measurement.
{"formula": "Rb2NaCaCl5", "space_group": "Cmcm", "property": "Bader charges", "method": {"name": "r²SCAN+rVV10, with Bader's analysis of the density", "program": "our DFT code", "known_error": "In our tests on over 100 crystals, our DFT code's and VASP's mean charges of an element differed by 0.01 e in the median, and by about 0.3 e at most, in perchlorates, where our DFT code's match a calculation with all the electrons."}, "notes": ["A Bader charge is not an oxidation state: in a salt it's usually smaller, and in an alloy it also counts how the atoms share the space.", "Our own script averages the atoms' charges, and gives any maximum of the density on a bond between two like atoms of a non-metal or metalloid to those atoms.", "The remaining notes are on the crystal's structure and ground state.", "The gap of a halide in r²SCAN+rVV10 is typically 25 to 35% too narrow, by our tests."], "structure": {"cell": {"a": 4.305, "b": 19.588, "c": 11.991}, "sites": [["Rb", "8f", 0, 0.3808, 0.0326], ["Na", "4c", 0, 0.0091, 0.25], ["Ca", "4c", 0, 0.7257, 0.25], ["Cl", "4a", 0, 0, 0], ["Cl", "4c", 0, 0.5867, 0.25], ["Cl", "4c", 0, 0.8663, 0.25], ["Cl", "8f", 0, 0.2184, 0.106]], "relaxed_in": "r²SCAN+rVV10", "starting_structure": "a calculated one from the Alexandria database"}, "values": {"mean_charges_e": {"Rb": 0.85, "Na": 0.88, "Ca": 1.6, "Cl": -0.84}, "mean_basin_volumes_Å3": {"Rb": 26.5, "Na": 10.2, "Ca": 13.4, "Cl": 35.0}}, "ground_state": {"method": "r²SCAN+rVV10", "program": "our DFT code", "energy_above_hull_meV_per_atom": 33, "magnetic_order": "none"}, "notes_on_the_results": {"notes": ["The remaining notes are on the crystal's structure and ground state.", "The crystal's relaxation began in space group Cmc2_1 with 18 atoms in the primitive cell, and ended within 0.03 Å of the higher symmetry of space group Cmcm."]}, "run_times": {"this_property": ["Our DFT code, r²SCAN+rVV10 single point with Bader charges (18 atoms, 80 k-points): 12 s on 16 vCPUs (AMD EPYC)."]}}